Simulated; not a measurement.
{"film": "amorphous InGaZnO₄ (cooled at 3 K/ps)", "defect": "an oxygen vacancy", "method": "Plane-wave PAW DFT in VASP 6.6.1, with the potentials In_d, Ga_d_GW, Zn, O and H, at 450 eV, in a periodic amorphous cell of about 72 metal atoms, made self-consistent at the one k-point (¼, ¼, ¼). Each run begins with a rough one in PBEsol, which in a charged cell gives a BRMIX warning, as it starts from neutral atoms. Every run is a single point at a structure that r²SCAN relaxed in our DFT code, in a cell that a learned potential had quenched. A defect's structure is a minimum from a search about one site. It needn't be the lowest there, nor its charge the stable one. The cell has one defect for about 100 O, and a uniform background cancels any charge. Its O are matched to the perfect film's by the least movement, which also names any vacant site, and a distance from the defect is from the nearest of that site and its H. The O K edge is the absorption of X-rays by one O's 1s electron, in the dipole approximation, as the mean of three polarisations. The cell is made self-consistent, without spin, with a whole 1s electron or half of one taken from that O and from the cell, in the meta-GGA r²SCAN or LAK. With that density held, the empty levels are found at four special k-points. A line's energy is its level, plus the cost in total energy of the whole hole in the same functional, plus one constant for each method, which puts crystalline ZnO's highest peak at 537.6 eV, the median of seven published spectra, which span 1.1 eV. Lines are Gaussians, 1 eV wide at half height, and there are no vibrations or excitations of a second electron. Everything is for 528 to 548 eV. The edge is where the cross-section first reaches 0.25 Mb, the mean energy is weighted by it, and a peak is a maximum that stands out by 3% of the highest. An initial-state shift is the depth of r²SCAN's 1s level with no hole, less the mean in the perfect cell. For that, the levels of the half of the atoms that lie furthest from the defect are aligned with the perfect cell's. The O is the hydroxyl's, or at a vacancy the one within 4 Å whose level the vacancy changes most, up or down. It's compared with the O at the same site of the perfect film. A film's spectrum would be the mean over all its O. In, Ga and Zn count as bonded to O within 2.65, 2.35 and 2.5 Å, and to H within 2.45, 2.2 and 2.25, and H to O within 1.3.", "film's_making": "The film is modelled by 8 cubic, periodic and stoichiometric cells of 168 atoms, with no surface and no hydrogen of their own. A learned potential cooled each from a melt, at 3 K/ps from 1,900 to 700 K, at no pressure. r²SCAN relaxed the cells to zero pressure, though a cube keeps a shear stress of about 1 GPa, and aged them: it put a vacancy (neutral, and +2) or a proton at each O, or a hydride beside each metal atom, relaxed, undid that and relaxed again, and kept any form that was over 0.04 eV lower with no O–O or metal–metal bond. A wider search can still find lower ones. A sputtered or ALD film isn't made so, and its structure may differ.", "known_errors": "At three sites in r²SCAN with a whole hole, a 3×3×3 mesh in place of the four k-points changed the cross-section by 1% on average, and moved the edge and peaks by at most 0.1 eV, though a faint peak can come or go. No larger cell was tried, and no second code has repeated a spectrum.", "lab_check": "Six measured peaks of crystalline β-Ga₂O₃, In₂O₃ and Mg(OH)₂ were compared with our nearest ones. On the scale that we had fixed beforehand, from the highest peaks of ZnO and MgO, r²SCAN's with a whole hole were 1.0 eV off on average, or 30% of the peaks' spacing, which misses our bar of 15%. That matched different peaks of MgO, so after seeing the spectra we set the scale here on ZnO alone. On it the miss is 0.5 eV (15%) with a whole hole in either functional, which is no fresh test. Half a hole does as well on the oxides, but gives no separate first peak in the hydroxide. The heights weren't checked, and we found no measured spectrum of a film like these or of a defect.", "series": "O K edges: oxygen vacancies in amorphous InGaZnO₄ (cooled at 3 K/ps)", "cell": {"name": "cell 8, site 93", "atoms_with_no_defect": "In24 Ga24 Zn24 O96", "side_Å": 12.8, "film's_density_g/cm³": 5.88}, "charge": "0", "metals_about_the_vacant_site_in_the_perfect_film": "In2GaZn", "atoms_within_4_Å_of_the_defect_or_described_below,_by_their_numbers_in_this_cell,_xyz_in_Å": "the vacant site: 0.00 0.00 0.00; Ga 41: 0.98 -0.41 0.99; Zn 61: -0.08 1.76 0.14; In 15: -1.78 -0.44 0.76; O 161: 1.19 -1.95 0.01; In 5: 0.14 -1.41 -2.03; O 122: -1.70 -1.51 -1.05; O 144: 2.70 0.42 1.01; O 123: 2.04 -0.39 -2.15; O 139: 0.98 -0.69 2.80; O 153: 1.52 2.64 -0.80; O 163: 0.90 2.51 1.69; O 106: -1.72 0.98 2.51; O 82: -1.53 2.76 -0.60; Zn 51: 1.71 1.47 -2.35; O 107: -0.14 1.51 -2.93; O 87: -1.99 -1.82 2.38; Ga 40: 2.77 2.28 0.63; O 114: -3.60 0.50 0.49; Ga 45: -1.49 2.62 -2.50; Zn 67: -0.67 2.59 2.91; Ga 38: 1.50 -3.64 0.67", "O": "atom 107", "is": "the most changed O within 4 Å", "neighbours_(and_how_many_O_each_metal_has)": "Ga at 1.80 Å (4 O), Zn at 1.94 Å (4 O), Zn at 1.99 Å (5 O)", "from_the_defect_Å": 3.3, "in_the_perfect_film": "Ga at 1.83 Å (4 O), Zn at 1.98 Å (4 O), Zn at 2.04 Å (5 O), In at 2.63 Å (6 O)", "moved_from_there_Å": 0.11, "initial-state_shift_in_r²SCAN_eV": -0.33, "of_which_the_change_from_the_perfect_film_eV": -0.31, "absorption_in_the_perfect_film": {"cross-section_in_Mb_at_every_0.5_eV_from_528_eV": {"r²SCAN, whole hole": "0.00 0.00 0.00 0.00 0.00 0.01 0.03 0.09 0.22 0.47 0.72 0.82 0.92 1.10 1.03 0.92 0.83 0.75 0.73 0.85 1.01 0.90 0.60 0.44 0.40 0.38 0.38 0.34 0.29 0.27 0.27 0.30 0.36 0.36 0.34 0.36 0.40 0.41 0.44 0.47 0.49", "r²SCAN, half a hole": "0.00 0.00 0.00 0.00 0.00 0.02 0.05 0.11 0.22 0.39 0.60 0.74 0.87 1.00 1.08 1.10 1.04 0.90 0.86 1.06 1.27 1.11 0.81 0.67 0.59 0.53 0.49 0.42 0.37 0.34 0.35 0.40 0.41 0.40 0.41 0.43 0.44 0.46 0.50 0.52 0.51", "LAK, whole hole": "0.00 0.00 0.00 0.00 0.00 0.01 0.04 0.11 0.26 0.51 0.73 0.81 0.92 1.09 1.00 0.88 0.78 0.71 0.72 0.85 0.97 0.83 0.55 0.41 0.38 0.37 0.36 0.33 0.28 0.27 0.26 0.30 0.36 0.36 0.33 0.36 0.39 0.40 0.43 0.47 0.49"}, "peaks_in_eV_(and_Mb)": {"r²SCAN, whole hole": "534.6 (1.11), 538.1 (1.02)", "r²SCAN, half a hole": "535.4 (1.11), 538.0 (1.28)", "LAK, whole hole": "534.5 (1.09), 538.0 (0.97), 544.2 (0.37)"}, "edge_eV": {"r²SCAN, whole hole": 532.07, "r²SCAN, half a hole": 532.11, "LAK, whole hole": 531.98}, "mean_energy_eV": {"r²SCAN, whole hole": 538.52, "r²SCAN, half a hole": 538.78, "LAK, whole hole": 538.48}}, "absorption_with_the_defect": {"cross-section_in_Mb_at_every_0.5_eV_from_528_eV": {"r²SCAN, whole hole": "0.00 0.00 0.00 0.00 0.00 0.01 0.04 0.10 0.27 0.51 0.68 0.71 0.85 0.95 0.90 0.82 0.74 0.73 0.76 0.85 1.02 0.92 0.67 0.54 0.46 0.41 0.38 0.34 0.31 0.31 0.34 0.37 0.39 0.37 0.35 0.38 0.40 0.40 0.45 0.53 0.53", "r²SCAN, half a hole": "0.00 0.00 0.00 0.00 0.01 0.03 0.06 0.15 0.30 0.45 0.54 0.62 0.76 0.86 0.92 0.94 0.94 0.90 0.85 1.01 1.20 1.10 0.92 0.79 0.65 0.56 0.49 0.43 0.40 0.41 0.44 0.47 0.44 0.42 0.43 0.44 0.42 0.46 0.55 0.58 0.55", "LAK, whole hole": "0.00 0.00 0.00 0.00 0.00 0.01 0.05 0.12 0.30 0.55 0.70 0.69 0.83 0.92 0.87 0.79 0.72 0.72 0.76 0.85 0.98 0.85 0.62 0.52 0.45 0.39 0.36 0.32 0.30 0.31 0.33 0.37 0.39 0.37 0.35 0.37 0.39 0.39 0.44 0.53 0.52"}, "peaks_in_eV_(and_Mb)": {"r²SCAN, whole hole": "534.5 (0.95), 538.1 (1.03), 544.0 (0.39)", "r²SCAN, half a hole": "535.8 (0.94), 538.0 (1.20), 543.5 (0.47)", "LAK, whole hole": "534.4 (0.92), 538.0 (0.98), 544.0 (0.39)"}, "edge_eV": {"r²SCAN, whole hole": 531.96, "r²SCAN, half a hole": 531.84, "LAK, whole hole": 531.88}, "mean_energy_eV": {"r²SCAN, whole hole": 538.75, "r²SCAN, half a hole": 539.02, "LAK, whole hole": 538.71}}, "change_from_the_perfect_film_eV": {"edge": {"r²SCAN, whole hole": -0.11, "r²SCAN, half a hole": -0.27, "LAK, whole hole": -0.09}, "mean energy": {"r²SCAN, whole hole": 0.23, "r²SCAN, half a hole": 0.24, "LAK, whole hole": 0.24}}, "run_times": ["r²SCAN ground state, with core levels and field gradients, in VASP, 2 runs (167 to 168 atoms): 799 to 857 s each on 16 vCPUs (AMD EPYC, Intel Xeon).", "r²SCAN single point with a core hole, and its absorption at that density, in VASP, 2 runs (167 to 168 atoms): 1,929 to 2,084 s each on 16 vCPUs (AMD EPYC, Intel Xeon).", "r²SCAN single point with half a core hole, and its absorption at that density, in VASP, 2 runs (167 to 168 atoms): 2,225 to 2,497 s each on 16 vCPUs (AMD EPYC, Intel Xeon).", "LAK single point with a core hole, and its absorption at that density, in VASP, 2 runs (167 to 168 atoms): 2,703 to 2,924 s each on 16 vCPUs (AMD EPYC).", "LAK ground state, with core levels and field gradients, in VASP, 2 runs (167 to 168 atoms): 726 to 767 s each on 16 vCPUs (AMD EPYC)."]}